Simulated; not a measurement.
{"formula": "CaSc2ZrO6", "space_group": "R3", "property": "spontaneous polarisation and its reversal", "method": {"name": "r²SCAN, by the Berry phase along a path from a relaxed non-polar structure, at 0 K", "program": "The DFT code, with our own scripts for that structure, the path, the branch and the barrier", "known_error": "In our tests on 22 ferroelectric phases, the polarisation at 0 K was typically 28% from the one measured at finite temperature and usually too high, by half or more in all five with barriers under 5 meV per atom. At worst it was 6.6 times the measured one in SrBi₂Ta₂O₉ and 3.5 times in Sn₂P₂S₆, or 1.9 and 2.3 times other published values, which we took up only after seeing those misses. No measurement tests the barrier or the field."}, "notes": ["The polarisation by this route is the change from the reference, a non-polar structure halfway to the reversed crystal, on the one branch that the Berry phase follows over 6 points of a path from there to the crystal, which are interpolated and not relaxed. It is the charge that this route carries, and one that moves other atoms, or turns whole molecules, can give another size or the opposite sign.", "The reference was relaxed with its symmetry held, and is given with its own axes, origin and order of sites.", "The shifts of the crystal's sites run from the reference to the crystal, and are measured from the mean of the O atoms.", "The reference is the top of the path. Another route could be easier.", "The ideal field comes from the path's steepest slope of the energy against the polarisation, with the whole crystal turning over at once. Real crystals switch at far lower fields, by moving the walls between domains, if they don't break down first.", "Of four far references that were found, DFT was given only the two that a learned potential, PET-OMat, chose after relaxing each itself. No value here is the potential's.", "References were sought only in the crystal's primitive cell. An antipolar order that needs a larger cell wasn't tried, and could lie far lower, even below the crystal.", "The remaining notes are on the crystal's structure and ground state.", "The gap in r²SCAN is typically 20 to 30% too narrow, by our tests."], "caution": "Some of these results are doubtful; see the notes after them.", "structure": {"cell": {"a": 5.476, "c": 14.448}, "sites": [["Ca", "3a", 0, 0, 0], ["Sc", "3a", 0, 0, 0.2203], ["Sc", "3a", 0, 0, 0.7224], ["Zr", "3a", 0, 0, 0.5124], ["O", "9b", 0.0236, 0.3503, 0.7896], ["O", "9b", 0.0767, 0.7132, 0.2839]], "relaxed_in": "r²SCAN", "starting_structure": "a calculated one from the Alexandria database"}, "values": {"spontaneous_polarisation_μC_per_cm2": null, "switching_barrier_upper_bound_meV_per_atom": 156, "polar_well_depth_upper_bound_meV_per_atom": 71.2, "ideal_switching_field_upper_bound_MV_per_cm": 37.2, "polarisation_by_this_route_μC_per_cm2": 84.6, "its_components_along_the_axes_μC_per_cm2": {"c": 84.6}, "quanta_between_branches_μC_per_cm2": {"c": 185}, "shifts_along_the_polarisation_Å": {"Ca": 0.67, "Sc1": 0.2, "Sc2": 0.32, "Zr": 0.85, "O1": 0.04, "O2": -0.04}, "reference_band_gap_eV": 3.73, "reference_energy_above_the_crystal_meV_per_atom": 156, "reference_structure": {"space_group": "R32", "cell": {"a": 5.581, "c": 13.656}, "sites": [["Ca", "3a", 0, 0, 0], ["Sc", "6c", 0, 0, 0.2532], ["Zr", "3b", 0, 0, 0.5], ["O", "9d", 0.5992, 0, 0], ["O", "9e", 0.3565, 0, 0.5]]}}, "ground_state": {"method": "r²SCAN", "program": "dft", "energy_above_hull_meV_per_atom": 41, "magnetic_order": "none"}, "notes_on_the_results": {"notes": ["The polarisation is given as this route's and not as the crystal's, since another route gives a different one, and might be the easier if the paths were relaxed.", "The path has a gap at every point that was calculated.", "Another reference, in space group R-3, lies 71.2 meV per atom above the crystal, so the polar well is at most that deep. Its unrelaxed path's barrier is 229 meV per atom. By that route the polarisation would be 101 μC/cm² along −c, since other atoms end in other places, and so more or less charge is carried across the crystal.", "The search went on to far references, which take a large shear, or a shift of over 1.2 Å for some atom or 0.56 Å as a root mean square. Their paths' values are printed only for comparison, since a real crystal may well not switch by so long a route.", "A far one, in space group P-1, lies 308 meV per atom above the crystal. Its unrelaxed path's barrier is 349 meV per atom, and it carries 84.6 μC/cm².", "A far one, in space group P-1, lies 308 meV per atom above the crystal. Its unrelaxed path's barrier is 374 meV per atom, and it carries 84.6 μC/cm²."]}, "run_times": {"this_property": ["r²SCAN relaxation, 2 runs (10 atoms): 12 s (108 k-points, 6 steps) and 15 s (98 k-points, 9 steps) on 4 vCPUs (Intel Xeon).", "r²SCAN relaxation, 4 runs (10 atoms): from 8 s (80 k-points, 2 steps) to 25 s (100 k-points, 12 steps) on 16 vCPUs, summing to 63 s.", "r²SCAN single point, 2 runs (10 atoms, 7×7×7 k-mesh): 10 to 13 s each on 4 vCPUs (Intel Xeon).", "r²SCAN single point, 2 runs (10 atoms, 294 k-points): 5 to 20 s each on 16 vCPUs.", "r²SCAN single point with band energies, 7 runs (10 atoms): from 5 s (4×4×4 k-mesh, bands at 3 k-points) to 19 s (4×4×4 k-mesh, bands at 69 k-points) on 4 vCPUs (Intel Xeon), summing to 82 s.", "r²SCAN single point with band energies, 2 runs (10 atoms, 80 k-points, bands at 277 k-points): 6 to 43 s each on 16 vCPUs.", "r²SCAN single point with Berry-phase polarisation, 31 runs (10 atoms, 5×5×5 k-mesh): 8 to 28 s each on 4 vCPUs (Intel Xeon), summing to 8.6 min.", "The learned potential PET-OMat, screening of polarisation-switching paths (10 atoms, 4 paths): 18 s on 4 vCPUs (Intel Xeon).", "Together these used 81 vCPU-minutes."]}}